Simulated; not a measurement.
{"formula": "NpO(PO4)", "space_group": "Pnma", "property": "relaxed structure and formation energy", "method": {"name": "r²SCAN", "program": "dft", "known_error": "On compounds of Pa to Cm in our tests, with or without rVV10, it missed over 50 measured formation enthalpies by 0.07 to 0.08 eV per atom and 147 volumes by 2.2% on average."}, "notes": ["A learned potential took the relaxation's first steps, and DFT finished it. No distortion of lower symmetry was looked for, except any that an order of spins or orbitals brings, so the crystal may be unstable against one.", "The values with spin–orbit coupling rest on a further run, with no atom moved and the spins started along c. All the others leave it out. With Pa to Cm we haven't tested the coupling's effect on the formation energy against measurement, and it can differ much between functionals and between programs.", "The hull is built from a list of measured and predicted phases of these elements, in the same method. Most of those were relaxed by a learned potential and then loosely by DFT, which in a few left the potential's cell as it was.", "In our tests the cohesive energies of Th to Cm missed by up to 1 eV per atom.", "A label such as O1 counts that element's sites, in the structure's order.", "The formation energy is relative to α-Np, black P (measured enthalpies usually start from red P or else from white P, which lies higher) and O₂ molecules.", "A partly filled 5f shell has several states in r²SCAN, and a calculation can end in one that is up to 0.1 eV per atom above the lowest, with another gap and another ranking of the magnetic orders.", "The moments on neptunium are the spins alone, without the orbital moment, which opposes the spin and is usually as large or larger. The real moments on neptunium, and their order, may be quite different, or they may vanish.", "Neptunium has no stable isotope, so this crystal is radioactive.", "With spin–orbit coupling a gap in r²SCAN is usually too narrow, so it needn't be nearer the real one than the gap without.", "r²SCAN can choose the wrong magnetic order, or give one to a crystal that really has none."], "structure": {"cell": {"a": 7.937, "b": 6.889, "c": 7.559}, "sites": [["Np", "4c", 0.1225, 0.25, 0.2558], ["P", "4c", 0.3803, 0.25, 0.6402], ["O", "4c", 0.037, 0.25, 0.9816], ["O", "4c", 0.219, 0.25, 0.5267], ["O", "4c", 0.3697, 0.25, 0.1834], ["O", "8d", 0.1157, 0.5686, 0.2572]], "relaxed_in": "r²SCAN", "before_relaxation": {"source": "a calculated one from the Alexandria database", "space_group": "Pnma", "cell": {"a": 7.969, "b": 6.922, "c": 7.887}, "sites": [["Np", "4c", 0.1258, 0.25, 0.2491], ["P", "4c", 0.3753, 0.25, 0.6258], ["O", "4c", 0.036, 0.25, 0.9876], ["O", "4c", 0.2163, 0.25, 0.5111], ["O", "4c", 0.3754, 0.25, 0.1847], ["O", "8d", 0.1244, 0.5681, 0.2388]]}}, "values": {"formation_energy_eV_per_atom": -2.852, "energy_above_hull_meV_per_atom": 35, "cohesive_energy_eV_per_atom": 5.99, "band_gap_eV": 1.18, "gap_is_direct": true, "least_direct_gap_eV": 1.18, "density_g_per_cm3": 5.59, "volume_Å3_per_atom": 14.76, "magnetic_order": "antiferromagnetic", "kind_of_order_is_decided_in_this_method": true, "net_moment_μB_per_formula_unit": 0.0, "formation_energy_with_spin_orbit_eV_per_atom": -2.874, "band_gap_with_spin_orbit_eV": 0.83, "dimensions_of_bonding": 3, "is_polar": false, "nearest_neighbours_Å": {"P–O": 1.53, "Np–O": 2.04}, "neighbours": {"Np": "6 O at 2.04 to 2.20 Å [NpO₆ octahedron, angles 85 to 98°]", "P": "4 O (2 at 1.53, 1 at 1.54 and 1 at 1.55 Å)", "O1": "1 P at 1.55 Å and 1 Np at 2.18 Å", "O2": "1 P at 1.54 Å and 1 Np at 2.19 Å", "O3": "2 Np at 2.04 and 2.06 Å (151° apart)", "O4": "1 P at 1.53 Å and 1 Np at 2.20 Å"}, "shortest_distances_of_other_pairs_Å": {"Np–Np": 3.97}, "lowest_mixture_of_other_formulas": [{"formula": "NpP2O7", "space_group": "P2_1/c", "share_of_atoms": 0.714, "formation_energy_eV_per_atom": -2.81, "structure_is_by_analogy": true}, {"formula": "NpO3", "space_group": "I4/mcm", "share_of_atoms": 0.286, "formation_energy_eV_per_atom": -2.971, "structure_is_by_analogy": true}], "energy_above_that_mixture_meV_per_atom": 4}, "notes_on_the_results": {"notes": ["Through its 6 O, Np shares corners with 2 Np (Np–O–Np 151°) and 4 P. Through its 4 O, P shares corners with 4 Np.", "The crystal lies 35 meV per atom above another structure of this formula, one built by analogy with a form of UPO₅, in space group P-1. That structure has a formation energy of −2.887 eV per atom and 14.8 Å³ per atom, and is listed with 28 atoms in its primitive cell. On its own mesh of k-points, that structure's gap is 0.9 eV in r²SCAN (a full calculation may find another magnetic order, and a gap that differs by about 1 eV).", "The band gap is direct, at the zone-boundary point k = (0, 0.5, 0.5). The valence bands are as high at a point near k = (0.04, 0.38, 0.12), to within 0.01 eV. r²SCAN puts the filled 5f levels of neptunium too high and the empty ones too low, so the real gap may be much wider than r²SCAN's, as it was by 1.5 to 2 eV in our tests of three dioxides. Here k is in the reciprocal axes of the conventional cell."]}, "run_times": {"relaxation_and_ground_state": ["The learned potential PET-OMat, first guess at the structure, which DFT may not use (28 atoms): 8 s on 4 vCPUs (AMD EPYC).", "r²SCAN single point, 2 runs (28 atoms): 44 s (48 k-points, light settings) and 2.3 min (24 k-points, spin-polarised) on 4 vCPUs (Intel Xeon).", "r²SCAN single point, 26 runs (spin-polarised): from 29 s (28 atoms, 48 k-points, light settings) to 12 min (56 atoms, 48 k-points) on 16 vCPUs (Intel Xeon), summing to 65 min.", "r²SCAN relaxation (28 atoms, 48 k-points, spin-polarised, 10 steps): 4.3 min on 16 vCPUs (Intel Xeon).", "r²SCAN single point with band energies, 3 runs (28 atoms, spin-polarised): from 55 s (3×3×3 k-mesh, bands at 12 k-points) to 3.9 min (96 k-points, bands at 36 k-points) on 16 vCPUs (Intel Xeon), summing to 7.2 min.", "r²SCAN+SOC single point with band energies, 2 runs (28 atoms, 3×3×3 k-mesh): 5.2 min (bands at 12 k-points) and 40 min (with a search for the band edges over many further k-points) on 16 vCPUs (Intel Xeon).", "Together these used 33 vCPU-hours."]}}